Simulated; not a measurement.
{"material": "amorphous Fe₇₄B₁₅Hf₁₁", "nominal_atomic_percent": {"B": 15.0, "Fe": 74.0, "Hf": 11.0}, "how_its_cells_were_made": "The learned potential PET-OMat-S 1.0 cooled 4 melts of about 100 atoms (starting temperature 3200 to 3800 K) at 89 to 100 K/ps, with its pressure corrected to DFT's, to 45% of their starting temperature, and then to 300 K in a few ps. VASP, in r²SCAN at one k-point, with collinear spin from a ferromagnetic start, then relaxed each glass's atoms and volume at 0 K. So fast a quench leaves more disorder than a real glass has, and the composition may really crystallise or unmix.", "cell": "Number 2 of 4. One cell's values scatter about the glass's.", "atoms_in_the_cell": {"B": 16, "Fe": 76, "Hf": 11}, "structure": {"method": "A learned potential's quench, relaxed in r²SCAN by VASP.", "cubic_cell_side_angstrom": 10.689, "positions_angstrom": {"B": [[10.29, 9.46, 6.65], [9.96, 2.26, 9.9], [10.53, 7.02, 5.35], [3.67, 5.61, 10.22], [8.62, 8.61, 10.33], [4.4, 6.42, 8.94], [9.56, 6.23, 9.17], [3.08, 7.27, 5.43], [8.84, 3.24, 8.92], [2.84, 0.84, 4.94], [1.92, 0.49, 8.01], [5.96, 9.74, 7.45], [1.99, 9.95, 4.47], [4.72, 2.58, 9.58], [6.05, 6.41, 8.43], [0.61, 4.13, 1.24]], "Fe": [[3.49, 7.69, 10.56], [1.87, 5.97, 6.39], [6.35, 7.76, 6.78], [7.52, 0.83, 4.64], [4.99, 9.63, 0.05], [6.34, 2.95, 5.06], [2.44, 7.29, 8.37], [2.86, 9.83, 9.47], [5.06, 2.76, 7.43], [8.99, 4.47, 2.02], [6.15, 5.86, 5.06], [4.08, 1.17, 0.46], [1.77, 5.54, 0.0], [1.38, 6.27, 4.0], [10.31, 7.4, 7.44], [2.91, 8.31, 3.8], [8.17, 2.66, 0.24], [1.29, 8.39, 5.74], [9.09, 10.59, 0.1], [2.4, 4.61, 2.36], [4.35, 6.47, 6.79], [6.74, 0.94, 7.05], [6.74, 2.75, 9.04], [10.58, 4.92, 5.68], [4.37, 4.2, 5.61], [4.82, 1.3, 5.49], [6.11, 7.12, 10.51], [2.93, 1.79, 6.85], [0.76, 8.49, 2.84], [8.41, 6.94, 5.77], [5.72, 0.28, 2.18], [3.91, 5.88, 3.86], [6.06, 9.86, 5.43], [1.07, 9.43, 7.98], [9.5, 9.56, 8.65], [8.05, 9.44, 6.77], [8.55, 1.12, 8.75], [8.17, 2.85, 6.85], [5.37, 4.64, 9.64], [8.0, 7.39, 8.58], [7.08, 9.59, 9.19], [6.93, 9.24, 3.41], [7.1, 9.08, 1.02], [3.45, 3.63, 0.26], [9.41, 0.67, 6.55], [9.13, 4.99, 7.49], [10.19, 2.27, 1.35], [0.23, 4.16, 3.28], [9.9, 4.54, 10.35], [1.86, 2.1, 1.46], [4.8, 8.21, 2.11], [0.13, 6.17, 1.68], [1.16, 3.19, 10.1], [9.27, 8.55, 1.79], [4.88, 8.4, 8.64], [4.2, 10.26, 3.87], [0.05, 10.63, 1.84], [4.54, 5.63, 1.4], [0.72, 0.59, 9.99], [6.59, 4.85, 7.09], [5.06, 7.9, 4.65], [0.64, 5.41, 8.48], [8.32, 0.34, 2.32], [4.97, 0.52, 8.69], [6.65, 0.8, 10.67], [9.59, 6.64, 3.56], [5.81, 4.37, 3.09], [5.66, 2.91, 0.85], [2.82, 1.8, 9.25], [1.42, 0.93, 3.46], [8.63, 6.64, 0.4], [2.44, 7.06, 1.85], [1.04, 0.36, 6.0], [7.67, 5.06, 9.28], [6.95, 4.82, 0.85], [7.35, 2.54, 2.59]], "Hf": [[0.5, 8.12, 10.38], [3.05, 4.32, 8.21], [0.23, 2.63, 7.61], [9.86, 1.93, 4.23], [2.65, 9.96, 1.55], [3.52, 9.58, 6.56], [4.05, 2.33, 3.03], [7.03, 6.74, 2.68], [9.58, 9.44, 4.39], [8.29, 4.5, 4.62], [1.96, 3.3, 5.01]]}}, "density": {"method": "The volume that VASP's r²SCAN gave after the learned potential's quench.", "known_error": "Against 31 measured amorphous metals it was 3% high on average, and its root-mean-square error in a change was 9%.", "g_per_cm3": 8.67}}